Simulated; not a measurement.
{"formula": "As2O5", "space_group": "P2_12_12_1", "property": "point defect", "of": {"defect": "C on O's site", "site": ["O", "4a", 0.2109, 0.2233, 0.2525]}, "method": {"name": "HSE06 supercell at one k-point, with the atoms held where r²SCAN left them after a search in PBEsol, and corrected for its size", "program": "VASP 6.6.1, with our DFT code for the band gap and the permittivities, and pydefect 0.10.1 for the correction"}, "notes": ["Only the nearest neighbours are listed, so longer bonds may be left out.", "The remaining notes are on the crystal's structure and ground state.", "The gap in r²SCAN is typically 20 to 30% too narrow, by our tests."], "caution": "Some of these results are doubtful; see the notes after them.", "structure": {"cell": {"a": 4.643, "b": 8.49, "c": 8.692}, "sites": [["As", "4a", 0.1156, 0.0326, 0.284], ["As", "4a", 0.1221, 0.6528, 0.902], ["O", "4a", 0.0492, 0.0049, 0.4748], ["O", "4a", 0.0965, 0.3161, 0.5408], ["O", "4a", 0.1392, 0.1088, 0.7538], ["O", "4a", 0.1755, 0.52, 0.3306], ["O", "4a", 0.2109, 0.2233, 0.2525]], "relaxed_in": "r²SCAN", "starting_structure": "a measured one from the Crystallography Open Database"}, "values": {"host_band_gap_eV": 3.77, "stable_charges": [0, -2], "further_charges_may_be_stable": true, "transition_levels": [{"charges": "0/-2", "above_valence_band_eV": 3.15, "below_conduction_band_eV": 0.62}]}, "ground_state": {"method": "r²SCAN", "program": "our DFT code", "energy_above_hull_meV_per_atom": 0, "magnetic_order": "none"}, "notes_on_the_results": {"notes": ["Charges from 0 to −2 were calculated, in a supercell of 84 atoms whose images lie 9.7 Å apart. There, at one mean-value k-point, away from Γ, VASP relaxed twelve defect structures with PBEsol, and then, with r²SCAN, the best at each charge that the defect held. A relaxation stops, often at its first step in the second functional, once it is predicted to gain under 4 meV more in the first or 8 meV in the second, and that gain is counted. One that runs out of steps may have up to 50 meV left. The size correction (after Kumagai and Oba) uses a static permittivity of 7.9 to 10.5 by axis. Of three sites it is on the one that is lowest at a charge of −2, by 0.09 and 0.43 eV in PBEsol. Its other charges were started only there, and on another site its levels may differ. Of the five sites that O has, only three were calculated.", "VASP then ran HSE06 on four of the defect's structures and on the perfect cell, with the atoms held. Those are the states that were stable in r²SCAN or might become so, and the hybrid hasn't tested any other charge. The valence-band top is the perfect cell's highest level, moved by r²SCAN's step from its k-point to the true top, and the gap of 3.8 eV is HSE06's by our DFT code.", "As the Fermi level rises through the gap, the defect's charge goes from 0 to −2. (0/−2) lies 3.15 eV above the valence-band top and 0.62 eV below the conduction-band bottom. It takes more than one electron at once (negative U), and there the charge −1 lies 0.28 eV higher. No positive state was found to be stable in the gap.", "Counting from the valence-band top, the study from r²SCAN's energies, in the same gap, has (0/−2) at 3.13 eV.", "At a charge of −2, it has 1 O at 1.13 Å, where O had 2 As at 1.70 to 1.84 Å (of which 2 As are now 2.78 to 2.81 Å away), and lies 1.6 Å off the site, and one O atom has moved 2.2 Å off its site. At a charge of 0, it has 1 O at 1.18 Å and 1 As at 2.01 Å, where O had 2 As at 1.70 to 1.84 Å (of which 1 As is now 2.05 Å away), and lies 0.5 Å off the site, and one O atom has moved 2.0 Å off its site.", "At a charge of 0, HSE06 leaves a force of 1.2 eV/Å, net of any in the perfect cell, on an atom, so that state might gain up to some tenths of an eV by relaxing.", "No run was made at a positive charge, since the search stops where PBEsol shows no level of the defect's own for more holes, so such a state isn't ruled out.", "HSE06 often makes so wide a gap too narrow, by a few tenths of an eV or, in the widest, by over 2 eV, so levels may lie further from one edge or both than is given, and one just inside the true gap may be missed."], "on_the_method": {"known_error": "Only two deep acceptors' levels were checked, which were 0.06 and 0.13 eV deeper than measured."}}, "run_times": {"this_property": ["Our DFT code, r²SCAN single point (28 atoms, 45 k-points): 20 s on 4 vCPUs (Intel Xeon).", "Our DFT code, HSE06 single point (28 atoms, 45 k-points): 86 s on 16 vCPUs (AMD EPYC).", "Our DFT code, r²SCAN single point with band energies (28 atoms, 72 k-points, bands at 4 k-points): 37 s on 4 vCPUs (Intel Xeon).", "Our DFT code, r²SCAN DFPT Γ-point phonons, permittivity and Born charges with their ground state (28 atoms, 54 k-points, further k-points of its own for the field's response): 2.8 min on 16 vCPUs (AMD EPYC).", "pydefect, finite-size charge corrections, 18 runs: 2 to 8 s each on 4 vCPUs (AMD EPYC), summing to 48 s.", "Its runs, timed or not, include those on the perfect crystal, and the semilocal search for the defect's structures."]}}